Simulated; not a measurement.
{"formula": "Y4Ru2Rh", "space_group": "R-3m", "property": "Mössbauer parameters", "of": {"nucleus": "99Ru"}, "method": {"name": "r²SCAN", "program": "dft", "known_error": "In our tests its isomer shifts missed 11 measured ones by 0.06 mm/s on average, of a range of 1.9."}, "notes": ["The parameters are for atoms at rest. Velocities are for the γ ray of 89.4 keV. The coupling is eQVzz, for the excited level's tabulated quadrupole moment Q of +231 mb (Stone, IAEA, INDC(NDS)-0833, 2021).", "The isomer shift is against Ru metal, from the density at the nucleus by a straight line that is fitted to the measured shifts of 11 sites. Four of those are complex ions, which we calculated in salts of our own choice. We haven't compared this nucleus's calculated couplings with measured ones."], "values": {"sites": {"Ru": {"isomer_shift_mm_per_s": 0.13, "quadrupole_coupling_mm_per_s": -0.08, "Vzz_1e21_V_per_m2": -0.97, "asymmetry": 0, "Vzz_axis": "along c (towards a neighbouring Y)"}}}, "structure": {"cell": {"a": 4.802, "c": 23.366}, "sites": [["Y", "6c", 0, 0, 0.1258], ["Y", "6c", 0, 0, 0.3768], ["Ru", "6c", 0, 0, 0.2518], ["Rh", "3a", 0, 0, 0]], "relaxed_in": "r²SCAN", "starting_structure": "a calculated one from the Alexandria database"}, "ground_state": {"method": "r²SCAN", "program": "dft", "energy_above_hull_meV_per_atom": 73, "magnetic_order": "none"}, "notes_on_the_results": {"notes": ["By Löwdin's projections, Ru's d orbitals hold 7.67 electrons, and dxy + dx²−y² − (dxz + dyz)/2 − dz² is −0.01, with z along the axis of Vzz. These counts move charge from anions to cations, so they compare only between sites with like neighbours, and to about 0.03 electron. A positive imbalance makes Vzz more positive, but uneven p orbitals, which aren't counted, often outweigh it."]}, "run_times": {"this_property": ["r²SCAN single point with electric field gradients (7 atoms, 2,916 k-points): 13 s on 16 vCPUs (AMD EPYC).", "r²SCAN single point with electric field gradients (7 atoms, 1,323 k-points): 32 s on 4 vCPUs (Intel Xeon).", "r²SCAN single point (7 atoms, 700 k-points): 16 s on 4 vCPUs (AMD EPYC).", "Together these used 6.7 vCPU-minutes."]}}